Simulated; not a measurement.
{"formula": "LaAlO3", "space_group": "R-3c", "property": "lattice thermal conductivity", "of": {"temperature_K": 300}, "method": {"name": "the phonons' Boltzmann equation with three-phonon, four-phonon and isotope scattering, and wave-like tunnelling between branches, on forces from r²SCAN", "program": "The DFT code, phono3py 4.13 and FourPhonon 1.3, with our own scripts for the force constants", "known_error": "In our test of r²SCAN near 300 K on 44 crystals that are bonded in three dimensions, it lay typically 13% above single crystals' measured values and 50% above polycrystals', and one in ten was off by a factor of 2."}, "notes": ["The conductivity is a mean over directions, for the perfect lattice as it is at 0 K, whether or not that survives to this temperature.", "The force constants were fitted to the forces in 96 randomly displaced supercells, with Born charges found by perturbation theory with r²SCAN.", "The strongest bonds set the cubic forces' share, which says little of a loosely held atom.", "The carriers' medians are weighted by the heat that each mode carries, and that of the free path needn't be the product of the other two. These medians follow whichever modes still carry the heat, so more scattering can raise them.", "Branches are counted from the lowest at each wavevector.", "The phonons' mesh has 1,215 wavevectors, and a listed mode's share of the heat is that of all its equivalent wavevectors together. The modes nearest Γ also stand for the longer waves that the mesh misses, so their shares, and those of the lowest frequencies, depend on the mesh.", "Tunnelling between branches is in the conductivity, and is left out of the shares of the heat and of the medians. Tunnelling isn't calculated again for any figure in grains, with one isotope or without four-phonon scattering.", "The grains' walls are taken to scatter every phonon.", "Wavevectors q are in the reciprocal axes of the conventional cell.", "The remaining notes are on the crystal's structure and ground state.", "The gap in r²SCAN is typically 20 to 30% too narrow, by our tests."], "values": {"conductivity_W_per_m_K": 9.9, "conductivity_by_axis_W_per_m_K": {"a": 9.1, "b": 9.1, "c": 11}, "isotopically_pure_conductivity_W_per_m_K": 9.9, "conductivity_in_100_nm_grains_W_per_m_K": 8.5, "lattice_thermal_diffusivity_mm2_per_s": 3.5, "isochoric_heat_capacity_MJ_per_m3_K": 2.85, "heat_carriers": {"median_free_path_nm": 4.1, "median_speed_km_per_s": 3.7, "median_lifetime_ps": 1.1, "percent_of_heat_capacity_that_carries_half_the_heat": 12}, "frequency_below_which_heat_is_carried_cm-1": {"50%": 208, "90%": 466}, "percent_of_heat_by_frequency_cm-1": {"0 to 100": 34, "100 to 200": 15, "200 to 300": 17, "300 to 400": 14, "400 to 500": 14, "500 to 600": 5, "over 600": 1}, "percent_of_heat_by_branch": {"1": 13, "2": 15, "3": 9, "4": 2, "5": 2, "6": 2, "7 to 30": 57}, "modes_that_carry_the_most_heat": [{"branch": 1, "at": "q = (1/9, 0, 0)", "equivalent_wavevectors": 6, "frequency_cm-1": 33, "speed_km_per_s": 4.2, "lifetime_ps": 22, "percent_of_heat": 1.8}, {"branch": 2, "at": "q = (1/9, 0, 0)", "equivalent_wavevectors": 6, "frequency_cm-1": 34, "speed_km_per_s": 4.5, "lifetime_ps": 20, "percent_of_heat": 1.8}, {"branch": 3, "at": "q = (1/9, 0, 1/5)", "equivalent_wavevectors": 6, "frequency_cm-1": 71, "speed_km_per_s": 7.0, "lifetime_ps": 9.1, "percent_of_heat": 1.5}, {"branch": 2, "at": "q = (1/9, 0, 1/5)", "equivalent_wavevectors": 6, "frequency_cm-1": 41, "speed_km_per_s": 4.3, "lifetime_ps": 23, "percent_of_heat": 1.5}, {"branch": 3, "at": "q = (0, 0, 1/5)", "equivalent_wavevectors": 2, "frequency_cm-1": 41, "speed_km_per_s": 7.8, "lifetime_ps": 27, "percent_of_heat": 1.4}, {"branch": 2, "at": "q = (0, 1/9, 1/5)", "equivalent_wavevectors": 6, "frequency_cm-1": 44, "speed_km_per_s": 4.4, "lifetime_ps": 19, "percent_of_heat": 1.3}, {"branch": 1, "at": "q = (1/9, 0, 1/5)", "equivalent_wavevectors": 6, "frequency_cm-1": 35, "speed_km_per_s": 3.9, "lifetime_ps": 18, "percent_of_heat": 1.0}, {"branch": 1, "at": "q = (1/9, 1/9, 1/5)", "equivalent_wavevectors": 12, "frequency_cm-1": 56, "speed_km_per_s": 3.9, "lifetime_ps": 12, "percent_of_heat": 1.0}], "heat_capacity_weighted_anharmonic_linewidth_percent_of_frequency": 2.1, "cubic_forces_at_classical_thermal_displacements_percent_of_harmonic": 12, "four_phonon_percent_of_heat_carrying_phonons_scattering": 10, "tunnelling_percent_of_conductivity": 8}, "measured": ["The measured thermal conductivity of the lattice is 11.5 W/(m K), near room temperature, by the heated-bar method, on a single crystal (Stanimirovic et al., Journal of Materials Research, 2001).", "Defects scatter too, so a real sample's value tends to lie below a perfect crystal's.", "Measured: thermal conductivity 9 W/(m K) (295 K).", "Measured: thermal conductivity 0.32 W/(cm K), or 32 W/(m K) (single crystal, substrate at superconducting YBCO bolometer operating temperature).", "Measured: thermal conductivity 0.32 W/(cm K) (single crystal, substrate at superconducting YBCO bolometer operating temperature)."], "structure": {"cell": {"a": 5.368, "c": 13.11}, "sites": [["La", "6a", 0, 0, 0.25], ["Al", "6b", 0, 0, 0], ["O", "18e", 0.4704, 0, 0.25]], "relaxed_in": "r²SCAN", "starting_structure": "a measured one from the Crystallography Open Database"}, "ground_state": {"method": "r²SCAN", "program": "dft", "energy_above_hull_meV_per_atom": 0, "magnetic_order": "none"}, "notes_on_the_results": {"notes": ["The conductivity would be 12% higher without four-phonon scattering, and 3% lower in the relaxation-time approximation.", "Our own correction for the longest sound waves, which phono3py's mesh samples poorly, gives 5% of the conductivity.", "A separate calculation of its harmonic spectrum, by frozen waves, found no imaginary mode at its own wavevectors."]}, "run_times": {"this_property": ["Drawing of randomly displaced supercells: 2 s on 4 vCPUs (AMD EPYC).", "r²SCAN single point, 98 runs: from 11 s (30 atoms, 9 k-points) to 44 s (50 atoms, 9 k-points) on 4 vCPUs (Intel Xeon), summing to 48 min.", "r²SCAN single point, 2 runs (50 atoms, 16 k-points): 15 to 19 s each on 16 vCPUs.", "r²SCAN DFPT permittivity and Born charges with their ground state (10 atoms, 108 k-points, 144-point k-mesh for the field's response in a reduced basis): 1.7 min on 4 vCPUs (AMD EPYC).", "phono3py and FourPhonon, phonon Boltzmann transport with three-phonon scattering and randomly sampled four-phonon processes, after a fit of force constants to given forces (10 atoms, 1,215 three-phonon q-points): 2.9 min on 16 vCPUs (AMD EPYC).", "Together these used 4.3 vCPU-hours."]}}